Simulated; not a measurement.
{"formula": "C8H4Cu3N7", "space_group": "C2/c", "property": "band gap", "method": {"name": "HSE06, without phonons or spin–orbit coupling, but for the values that name the coupling", "program": "dft", "known_error": "In our tests on 80 compounds of Cu or Ag, HSE06 missed the measured gap by 0.35 eV on average, and was usually too narrow."}, "notes": ["HSE06's band edges were sought on its k-mesh, at points where the ground state's bands lie at or near their edges, and where its own levels pointed to a narrower gap. So a place that symmetry doesn't fix is usually taken from those bands, and is only rough.", "Coordinates of k are in the reciprocal axes of the conventional cell."], "caution": "The crystal's structure or ground state is in some doubt; see the notes after the results.", "values": {"band_gap_eV": 3.07, "gap_type": "indirect, but nearly direct", "valence_top_at": "near k = (0.25, 0, −0.44)", "conduction_bottom_at": "near k = (0.52, 0, −0.16)", "least_direct_gap_eV": 3.1, "least_direct_gap_at": "near k = (0.13, 0, −0.44)", "band_gap_with_spin_orbit_eV": 3.06}, "structure": {"cell": {"a": 12.019, "b": 11.785, "c": 8.58, "beta": 128.43}, "sites": [["Cu", "4e", 0, 0.0535, 0.25], ["Cu", "8f", 0.1824, 0.0973, 0.9064], ["C", "4e", 0, 0.4594, 0.25], ["C", "4e", 0, 0.5831, 0.25], ["C", "8f", 0.0729, 0.2814, 0.4211], ["C", "8f", 0.0759, 0.3986, 0.4276], ["C", "8f", 0.1495, 0.0145, 0.5367], ["N", "4e", 0, 0.2225, 0.25], ["N", "8f", 0.0688, 0.2451, 0.8232], ["N", "8f", 0.1148, 0.3519, 0.8735], ["N", "8f", 0.1767, 0.0543, 0.6827], ["H", "8f", 0.1308, 0.2317, 0.5566], ["H", "8f", 0.1372, 0.4415, 0.5699]], "relaxed_in": "r²SCAN+rVV10", "starting_structure": "a measured one from the Crystallography Open Database"}, "ground_state": {"method": "r²SCAN+rVV10", "program": "dft", "energy_above_hull_meV_per_atom": 265, "band_gap_eV": 1.89, "magnetic_order": "none"}, "notes_on_the_results": {"notes": ["The gap with spin–orbit coupling is HSE06's, less the 0.01 eV that the coupling takes from the gap in r²SCAN on this structure.", "The remaining notes are on the crystal's structure and ground state.", "Its volume ends 6% smaller than in the measured structure from which it began."]}, "run_times": {"this_property": ["HSE06 single point with band energies (44 atoms, 3×3×3 k-mesh, bands at 8 k-points): 51 s on 16 vCPUs (AMD EPYC).", "r²SCAN single point, 2 runs (44 atoms): 8 s (3×3×3 k-mesh) and 17 s (105 k-points) on 16 vCPUs (AMD EPYC).", "r²SCAN single point with band energies, 3 runs (44 atoms, 3×3×3 k-mesh): from 12 s (bands at 31 k-points) to 25 s (bands at 45 k-points) on 16 vCPUs (AMD EPYC), summing to 60 s.", "r²SCAN+SOC single point with band energies (44 atoms, 3×3×3 k-mesh, with a search for the band edges over many further k-points): 33 s on 16 vCPUs (AMD EPYC).", "Together these used 45 vCPU-minutes.", "Of these, the runs added for a study of the band edges with spin–orbit coupling (methods run: r²SCAN, r²SCAN+SOC) used 31 vCPU-minutes.", "A calculation may also rest on runs that weren't added for it."]}}